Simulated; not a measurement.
{"formula": "Tb5Sb3", "space_group": "P6_3/mcm", "property": "surface energy and work function", "of": {"face": "(0 0 0 1)", "termination": "half a plane of Tb, with Tb3Sb3 at 1.57 Å beneath it as cut"}, "method": {"name": "r²SCAN+rVV10 on a slab", "program": "our DFT code", "known_error": "In our r²SCAN tests on four faces of Fe and Ni, work functions were 0.25 to 1.0 eV too low, and Fe's mean surface energy matched measurement; other magnets' are untested."}, "notes": ["The slab was started in the crystal's magnetic order, and no other was tried at the face.", "The surface stress is rough: in our test on one face of a metal, it went from 0.8 to 1.9 N/m with the mesh and the thickness.", "The cut leaves half of one plane on each side, and a face that ends in a whole plane can have very different values.", "The cut breaks 20.1 Tb–Tb (3.14 to 3.85 Å) and 17.2 Tb–Sb (3.19 to 3.37 Å) bonds per nm², for the two new faces together.", "The slab is bare and stoichiometric. A learned potential (PET-OMat) chose its cut and starting positions, from which r²SCAN+rVV10 relaxed it. A reconstruction may have been missed, and no other thickness was tried.", "The values leave out spin–orbit coupling.", "The remaining notes are on the crystal's structure and ground state.", "Tb is calculated as trivalent, with its 4f electrons held in the core, so their moment and levels are left out. Its PAW file is pslibrary's, regenerated with an added f projector that was set by agreement with VASP.", "The ground state's values with spin–orbit coupling are our DFT code's without it, plus the changes that VASP finds in r²SCAN, since our DFT code can't add it with our PAW files that hold 4f electrons in the core."], "caution": "The crystal's structure or ground state is in some doubt; see the notes after the results.", "values": {"surface_energy_J_per_m2": 1.15, "work_function_eV": 2.79, "tensile_surface_stress_averaged_over_directions_N_per_m": 1.0, "outer_atoms_move_out_from_slab_middle_A": {"Tb": -0.05}}, "structure": {"cell": {"a": 8.967, "c": 6.272}, "sites": [["Tb", "4d", "1/3", "2/3", 0], ["Tb", "6g", 0.2483, 0, 0.25], ["Sb", "6g", 0.6128, 0, 0.25]], "relaxed_in": "r²SCAN+rVV10", "starting_structure": "a calculated one from the Materials Project", "slab": {"atoms": 32, "thickness_A": 12.5, "surface_cell": {"a": 8.97, "b": 8.97, "gamma": 120.0}}}, "ground_state": {"method": "r²SCAN+rVV10", "program": "our DFT code", "energy_above_hull_meV_per_atom": 0, "magnetic_order_without_4f_moments": "antiferromagnetic", "kind_of_order_is_decided_in_this_method": false}, "notes_on_the_results": {"notes": ["Another cut of this face gives 1.13 J/m², as the mean of its two sides.", "The remaining notes are on the crystal's structure and ground state.", "Learned potentials relaxed some other structures of this formula and put them higher, and DFT didn't calculate them, so one may still be lower.", "The magnetic order is undecided, since the lowest states are too close to rank with confidence. DFT often gives a metal weak moments, outside its 4f shells, that the real one lacks, so this one's may not be real. In the real crystal, ordered 4f spins can induce such weak moments, and set their order."]}, "run_times": {"this_property": ["The learned potential PET-OMat, first guess at the structure, which DFT may not use (16 atoms): 8 s on 4 vCPUs (Intel Xeon).", "The learned potential PET-OMat, screening and relaxations of candidate slabs, 3 runs (at most 96 atoms): from 45 s (1 face) to 2.3 min (11 faces) on 16 vCPUs (AMD EPYC), summing to 4.2 min.", "Our DFT code, r²SCAN+rVV10 relaxation in a fixed cell, 5 runs (spin-polarised, cell with vacuum): from 2.4 min (32 atoms, 30 k-points, 4 steps) to 91 min (48 atoms, 20 k-points, 6 steps) on 16 vCPUs, summing to 2.2 h.", "Our DFT code, r²SCAN+rVV10 single point, 8 runs (spin-polarised): from 3.7 min (16 atoms, 539 k-points) to 25 min (48 atoms, 35 k-points, cell with vacuum) on 16 vCPUs, summing to 90 min.", "Together these used 60 vCPU-hours.", "These runs were for 5 cuts of its faces together."]}}